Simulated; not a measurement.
{"series": "dissociative adsorption, as the crystal changes (reaction: SiH₄(g) → SiH₃* + H*; face: (001)-2×1; cover of the other sites: H; site: the two atoms of one dimer)", "what_changes": "the crystal", "about": "These values are gathered from the members' own records, and the series may have further members that aren't given here. A pair of members is compared in the methods that have both. The methods disagree on it if two put it in opposite orders, each by more than any stated margin, and it's otherwise too close to tell if one is within that margin. Signs are counted likewise. A percentage is null where the mean size is within the margin. Agreement between methods doesn't show that they're right.", "quantities": [{"quantity": "the barrier from the lowest earlier minimum on the surface to the saddle, in eV", "methods_and_checks": [{"for": ["3C-SiC, at the two atoms of one dimer (bare Si and bare Si)"], "about": "Plane-wave PAW DFT on slabs in the DFT code, with no zero-point terms. A learned potential proposed the structures, r²SCAN+rVV10 converged them, and any other method is a single point on those. This sort of step missed our check against measurements. Against 3 measured activation energies of hydrides' and HCl's sticking on Si(001) and Ge(001), with zero-point terms added and the lowest of our mechanisms for each, r²SCAN+rVV10 was off by 0.33 eV on average (98% of their mean size), and too low in each. On the same structures the error was 0.26 eV (77%) in HSE06-D3(BJ), 0.21 eV (62%) in rev-vdW-DF2, 0.19 eV (57%) in RPBE. An apparent activation energy of sticking is only a rough measure of the saddle's energy from the gas. RPBE has no dispersion term, so can put a state that dispersion binds, as it does a large adsorbed molecule, far too high. The methods' agreement is therefore also counted without it."}, {"for": ["Ge, at the two atoms of one dimer (bare Ge and bare Ge)", "Si, at the two atoms of one dimer (bare Si and bare Si)"], "about": "Plane-wave PAW DFT on slabs in the DFT code, with no zero-point terms. A learned potential proposed the structures, r²SCAN+rVV10 converged them, and any other method is a single point on those. This sort of step missed our check against measurements. Against 3 measured activation energies of hydrides' and HCl's sticking on Si(001) and Ge(001), with zero-point terms added and the lowest of our mechanisms for each, r²SCAN+rVV10 was off by 0.33 eV on average (98% of their mean size), and too low in each. On the same structures the error was 0.26 eV (77%) in HSE06-D3(BJ), 0.21 eV (62%) in rev-vdW-DF2, 0.19 eV (57%) in RPBE. An apparent activation energy of sticking is only a rough measure of the saddle's energy from the gas. RPBE has no dispersion term, so can put a state that dispersion binds, as it does a large adsorbed molecule, far too high. The methods' agreement is therefore also counted without it. A value “on a cluster” is a hybrid's on the slab, corrected to the named method on a cluster that is cut from it, and so isn't independent of that hybrid's."}], "members": [{"member": "3C-SiC, at the two atoms of one dimer (bare Si and bare Si)", "r²SCAN+rVV10": 0.14, "HSE06-D3(BJ)": 0.13, "rev-vdW-DF2": 0.17, "RPBE": 0.2}, {"member": "Ge, at the two atoms of one dimer (bare Ge and bare Ge)", "r²SCAN+rVV10": 0.53, "HSE06-D3(BJ)": 0.62, "rev-vdW-DF2": 0.67, "RPBE": 0.52, "ωB97M-V on a cluster": 0.8}, {"member": "Si, at the two atoms of one dimer (bare Si and bare Si)", "r²SCAN+rVV10": 0.2, "CCSD(T) on a cluster": 0.32, "HSE06-D3(BJ)": 0.21, "rev-vdW-DF2": 0.28, "RPBE": 0.27, "ωB97M-V on a cluster": 0.33}], "agreement": {"margin": 0.03, "all methods but RPBE and ωB97M-V on a cluster and CCSD(T) on a cluster": {"on_each_member's_sign": {"agree": 3, "disagree": 0}, "on_each_pair's_order": {"agree": 3, "disagree": 0}}, "all methods": {"on_each_member's_sign": {"agree": 3, "disagree": 0}, "on_each_pair's_order": {"agree": 3, "disagree": 0}}, "HSE06-D3(BJ) against r²SCAN+rVV10": {"on_each_member's_sign": {"agree": 3, "disagree": 0}, "on_each_pair's_order": {"agree": 3, "disagree": 0}, "mean_difference": 0.03, "mean_absolute_difference_as_percent_of_the_mean_size": 12.6, "mean_absolute_difference_in_changes_between_members_as_percent_of_their_mean_size": 25.6}, "rev-vdW-DF2 against r²SCAN+rVV10": {"on_each_member's_sign": {"agree": 3, "disagree": 0}, "on_each_pair's_order": {"agree": 3, "disagree": 0}, "mean_difference": 0.0833, "mean_absolute_difference_as_percent_of_the_mean_size": 28.7, "mean_absolute_difference_in_changes_between_members_as_percent_of_their_mean_size": 28.2}, "RPBE against r²SCAN+rVV10": {"on_each_member's_sign": {"agree": 3, "disagree": 0}, "on_each_pair's_order": {"agree": 3, "disagree": 0}, "mean_difference": 0.04, "mean_absolute_difference_as_percent_of_the_mean_size": 16.1, "mean_absolute_difference_in_changes_between_members_as_percent_of_their_mean_size": 20.5}, "ωB97M-V on a cluster against r²SCAN+rVV10": {"on_each_member's_sign": {"agree": 2, "disagree": 0}, "on_each_pair's_order": {"agree": 1, "disagree": 0}, "mean_difference": 0.2, "mean_absolute_difference_as_percent_of_the_mean_size": 54.8, "mean_absolute_difference_in_changes_between_members_as_percent_of_their_mean_size": 42.4}}}, {"quantity": "the largest rise on the whole way from the reactants to the products, any desorption included, in eV", "methods_and_checks": [{"for": ["3C-SiC, at the two atoms of one dimer (bare Si and bare Si)"], "about": "Plane-wave PAW DFT on slabs in the DFT code, with no zero-point terms. A learned potential proposed the structures, r²SCAN+rVV10 converged them, and any other method is a single point on those. This sort of step missed our check against measurements. Against 3 measured activation energies of hydrides' and HCl's sticking on Si(001) and Ge(001), with zero-point terms added and the lowest of our mechanisms for each, r²SCAN+rVV10 was off by 0.33 eV on average (98% of their mean size), and too low in each. On the same structures the error was 0.26 eV (77%) in HSE06-D3(BJ), 0.21 eV (62%) in rev-vdW-DF2, 0.19 eV (57%) in RPBE. An apparent activation energy of sticking is only a rough measure of the saddle's energy from the gas. RPBE has no dispersion term, so can put a state that dispersion binds, as it does a large adsorbed molecule, far too high. The methods' agreement is therefore also counted without it."}, {"for": ["Ge, at the two atoms of one dimer (bare Ge and bare Ge)", "Si, at the two atoms of one dimer (bare Si and bare Si)"], "about": "Plane-wave PAW DFT on slabs in the DFT code, with no zero-point terms. A learned potential proposed the structures, r²SCAN+rVV10 converged them, and any other method is a single point on those. This sort of step missed our check against measurements. Against 3 measured activation energies of hydrides' and HCl's sticking on Si(001) and Ge(001), with zero-point terms added and the lowest of our mechanisms for each, r²SCAN+rVV10 was off by 0.33 eV on average (98% of their mean size), and too low in each. On the same structures the error was 0.26 eV (77%) in HSE06-D3(BJ), 0.21 eV (62%) in rev-vdW-DF2, 0.19 eV (57%) in RPBE. An apparent activation energy of sticking is only a rough measure of the saddle's energy from the gas. RPBE has no dispersion term, so can put a state that dispersion binds, as it does a large adsorbed molecule, far too high. The methods' agreement is therefore also counted without it. A value “on a cluster” is a hybrid's on the slab, corrected to the named method on a cluster that is cut from it, and so isn't independent of that hybrid's."}], "members": [{"member": "3C-SiC, at the two atoms of one dimer (bare Si and bare Si)", "r²SCAN+rVV10": 0.14, "HSE06-D3(BJ)": 0.13, "rev-vdW-DF2": 0.17, "RPBE": 0.27}, {"member": "Ge, at the two atoms of one dimer (bare Ge and bare Ge)", "r²SCAN+rVV10": 0.53, "HSE06-D3(BJ)": 0.62, "rev-vdW-DF2": 0.67, "RPBE": 0.72, "ωB97M-V on a cluster": 0.8}, {"member": "Si, at the two atoms of one dimer (bare Si and bare Si)", "r²SCAN+rVV10": 0.2, "CCSD(T) on a cluster": 0.32, "HSE06-D3(BJ)": 0.21, "rev-vdW-DF2": 0.28, "RPBE": 0.34, "ωB97M-V on a cluster": 0.33}], "agreement": {"margin": 0.03, "all methods but RPBE and ωB97M-V on a cluster and CCSD(T) on a cluster": {"on_each_member's_sign": {"agree": 3, "disagree": 0}, "on_each_pair's_order": {"agree": 3, "disagree": 0}}, "all methods": {"on_each_member's_sign": {"agree": 3, "disagree": 0}, "on_each_pair's_order": {"agree": 3, "disagree": 0}}, "HSE06-D3(BJ) against r²SCAN+rVV10": {"on_each_member's_sign": {"agree": 3, "disagree": 0}, "on_each_pair's_order": {"agree": 3, "disagree": 0}, "mean_difference": 0.03, "mean_absolute_difference_as_percent_of_the_mean_size": 12.6, "mean_absolute_difference_in_changes_between_members_as_percent_of_their_mean_size": 25.6}, "rev-vdW-DF2 against r²SCAN+rVV10": {"on_each_member's_sign": {"agree": 3, "disagree": 0}, "on_each_pair's_order": {"agree": 3, "disagree": 0}, "mean_difference": 0.0833, "mean_absolute_difference_as_percent_of_the_mean_size": 28.7, "mean_absolute_difference_in_changes_between_members_as_percent_of_their_mean_size": 28.2}, "RPBE against r²SCAN+rVV10": {"on_each_member's_sign": {"agree": 3, "disagree": 0}, "on_each_pair's_order": {"agree": 3, "disagree": 0}, "mean_difference": 0.153, "mean_absolute_difference_as_percent_of_the_mean_size": 52.9, "mean_absolute_difference_in_changes_between_members_as_percent_of_their_mean_size": 15.4}, "ωB97M-V on a cluster against r²SCAN+rVV10": {"on_each_member's_sign": {"agree": 2, "disagree": 0}, "on_each_pair's_order": {"agree": 1, "disagree": 0}, "mean_difference": 0.2, "mean_absolute_difference_as_percent_of_the_mean_size": 54.8, "mean_absolute_difference_in_changes_between_members_as_percent_of_their_mean_size": 42.4}}}, {"quantity": "the saddle's energy from the gas, in eV", "methods_and_checks": [{"for": ["3C-SiC, at the two atoms of one dimer (bare Si and bare Si)"], "about": "Plane-wave PAW DFT on slabs in the DFT code, with no zero-point terms. A learned potential proposed the structures, r²SCAN+rVV10 converged them, and any other method is a single point on those. This sort of step missed our check against measurements. Against 3 measured activation energies of hydrides' and HCl's sticking on Si(001) and Ge(001), with zero-point terms added and the lowest of our mechanisms for each, r²SCAN+rVV10 was off by 0.33 eV on average (98% of their mean size), and too low in each. On the same structures the error was 0.26 eV (77%) in HSE06-D3(BJ), 0.21 eV (62%) in rev-vdW-DF2, 0.19 eV (57%) in RPBE. An apparent activation energy of sticking is only a rough measure of the saddle's energy from the gas. RPBE has no dispersion term, so can put a state that dispersion binds, as it does a large adsorbed molecule, far too high. The methods' agreement is therefore also counted without it."}, {"for": ["Ge, at the two atoms of one dimer (bare Ge and bare Ge)", "Si, at the two atoms of one dimer (bare Si and bare Si)"], "about": "Plane-wave PAW DFT on slabs in the DFT code, with no zero-point terms. A learned potential proposed the structures, r²SCAN+rVV10 converged them, and any other method is a single point on those. This sort of step missed our check against measurements. Against 3 measured activation energies of hydrides' and HCl's sticking on Si(001) and Ge(001), with zero-point terms added and the lowest of our mechanisms for each, r²SCAN+rVV10 was off by 0.33 eV on average (98% of their mean size), and too low in each. On the same structures the error was 0.26 eV (77%) in HSE06-D3(BJ), 0.21 eV (62%) in rev-vdW-DF2, 0.19 eV (57%) in RPBE. An apparent activation energy of sticking is only a rough measure of the saddle's energy from the gas. RPBE has no dispersion term, so can put a state that dispersion binds, as it does a large adsorbed molecule, far too high. The methods' agreement is therefore also counted without it. A value “on a cluster” is a hybrid's on the slab, corrected to the named method on a cluster that is cut from it, and so isn't independent of that hybrid's."}], "members": [{"member": "3C-SiC, at the two atoms of one dimer (bare Si and bare Si)", "r²SCAN+rVV10": -0.38, "HSE06-D3(BJ)": -0.58, "rev-vdW-DF2": -0.27, "RPBE": 0.27}, {"member": "Ge, at the two atoms of one dimer (bare Ge and bare Ge)", "r²SCAN+rVV10": 0.2, "HSE06-D3(BJ)": 0.17, "rev-vdW-DF2": 0.38, "RPBE": 0.72, "ωB97M-V on a cluster": 0.37}, {"member": "Si, at the two atoms of one dimer (bare Si and bare Si)", "r²SCAN+rVV10": -0.1, "CCSD(T) on a cluster": 0.08, "HSE06-D3(BJ)": -0.2, "rev-vdW-DF2": 0.0, "RPBE": 0.34, "ωB97M-V on a cluster": -0.03}], "agreement": {"margin": 0.03, "all methods but RPBE and ωB97M-V on a cluster and CCSD(T) on a cluster": {"on_each_member's_sign": {"agree": 2, "disagree": 0, "too_close_to_tell": 1}, "on_each_pair's_order": {"agree": 3, "disagree": 0}}, "all methods": {"on_each_member's_sign": {"agree": 1, "disagree": 2}, "on_each_pair's_order": {"agree": 3, "disagree": 0}}, "HSE06-D3(BJ) against r²SCAN+rVV10": {"on_each_member's_sign": {"agree": 3, "disagree": 0}, "on_each_pair's_order": {"agree": 3, "disagree": 0}, "mean_difference": -0.11, "mean_absolute_difference_as_percent_of_the_mean_size": 48.5, "mean_absolute_difference_in_changes_between_members_as_percent_of_their_mean_size": 29.3}, "rev-vdW-DF2 against r²SCAN+rVV10": {"on_each_member's_sign": {"agree": 2, "disagree": 0, "too_close_to_tell": 1}, "on_each_pair's_order": {"agree": 3, "disagree": 0}, "mean_difference": 0.13, "mean_absolute_difference_as_percent_of_the_mean_size": 57.4, "mean_absolute_difference_in_changes_between_members_as_percent_of_their_mean_size": 13.8}, "RPBE against r²SCAN+rVV10": {"on_each_member's_sign": {"agree": 1, "disagree": 2}, "on_each_pair's_order": {"agree": 3, "disagree": 0}, "mean_difference": 0.537, "mean_absolute_difference_as_percent_of_the_mean_size": 236.8, "mean_absolute_difference_in_changes_between_members_as_percent_of_their_mean_size": 36.2}, "ωB97M-V on a cluster against r²SCAN+rVV10": {"on_each_member's_sign": {"agree": 1, "disagree": 0, "too_close_to_tell": 1}, "on_each_pair's_order": {"agree": 1, "disagree": 0}, "mean_difference": 0.12, "mean_absolute_difference_as_percent_of_the_mean_size": 80.0, "mean_absolute_difference_in_changes_between_members_as_percent_of_their_mean_size": 33.3}}}, {"quantity": "the adsorption energy, in eV", "methods_and_checks": [{"for": ["3C-SiC, at the two atoms of one dimer (bare Si and bare Si)"], "about": "Plane-wave PAW DFT on slabs in the DFT code, with no zero-point terms. A learned potential proposed the structures, r²SCAN+rVV10 converged them, and any other method is a single point on those. This sort of step missed our check against measurements. Against 3 measured activation energies of hydrides' and HCl's sticking on Si(001) and Ge(001), with zero-point terms added and the lowest of our mechanisms for each, r²SCAN+rVV10 was off by 0.33 eV on average (98% of their mean size), and too low in each. On the same structures the error was 0.26 eV (77%) in HSE06-D3(BJ), 0.21 eV (62%) in rev-vdW-DF2, 0.19 eV (57%) in RPBE. An apparent activation energy of sticking is only a rough measure of the saddle's energy from the gas. RPBE has no dispersion term, so can put a state that dispersion binds, as it does a large adsorbed molecule, far too high. The methods' agreement is therefore also counted without it."}, {"for": ["Ge, at the two atoms of one dimer (bare Ge and bare Ge)", "Si, at the two atoms of one dimer (bare Si and bare Si)"], "about": "Plane-wave PAW DFT on slabs in the DFT code, with no zero-point terms. A learned potential proposed the structures, r²SCAN+rVV10 converged them, and any other method is a single point on those. This sort of step missed our check against measurements. Against 3 measured activation energies of hydrides' and HCl's sticking on Si(001) and Ge(001), with zero-point terms added and the lowest of our mechanisms for each, r²SCAN+rVV10 was off by 0.33 eV on average (98% of their mean size), and too low in each. On the same structures the error was 0.26 eV (77%) in HSE06-D3(BJ), 0.21 eV (62%) in rev-vdW-DF2, 0.19 eV (57%) in RPBE. An apparent activation energy of sticking is only a rough measure of the saddle's energy from the gas. RPBE has no dispersion term, so can put a state that dispersion binds, as it does a large adsorbed molecule, far too high. The methods' agreement is therefore also counted without it. A value “on a cluster” is a hybrid's on the slab, corrected to the named method on a cluster that is cut from it, and so isn't independent of that hybrid's."}], "members": [{"member": "3C-SiC, at the two atoms of one dimer (bare Si and bare Si)", "r²SCAN+rVV10": -0.52, "HSE06-D3(BJ)": -0.7, "rev-vdW-DF2": -0.44, "RPBE": 0.07}, {"member": "Ge, at the two atoms of one dimer (bare Ge and bare Ge)", "r²SCAN+rVV10": -0.33, "HSE06-D3(BJ)": -0.45, "rev-vdW-DF2": -0.29, "RPBE": 0.2, "ωB97M-V on a cluster": -0.43}, {"member": "Si, at the two atoms of one dimer (bare Si and bare Si)", "r²SCAN+rVV10": -0.3, "CCSD(T) on a cluster": -0.24, "HSE06-D3(BJ)": -0.41, "rev-vdW-DF2": -0.29, "RPBE": 0.07, "ωB97M-V on a cluster": -0.36}], "agreement": {"margin": 0.03, "all methods but RPBE and ωB97M-V on a cluster and CCSD(T) on a cluster": {"on_each_member's_sign": {"agree": 3, "disagree": 0}, "on_each_pair's_order": {"agree": 2, "disagree": 0, "too_close_to_tell": 1}}, "all methods": {"on_each_member's_sign": {"agree": 0, "disagree": 3}, "on_each_pair's_order": {"agree": 1, "disagree": 1, "too_close_to_tell": 1}}, "HSE06-D3(BJ) against r²SCAN+rVV10": {"on_each_member's_sign": {"agree": 3, "disagree": 0}, "on_each_pair's_order": {"agree": 2, "disagree": 0, "too_close_to_tell": 1}, "mean_difference": -0.137, "mean_absolute_difference_as_percent_of_the_mean_size": 35.7, "mean_absolute_difference_in_changes_between_members_as_percent_of_their_mean_size": 31.8}, "rev-vdW-DF2 against r²SCAN+rVV10": {"on_each_member's_sign": {"agree": 3, "disagree": 0}, "on_each_pair's_order": {"agree": 2, "disagree": 0, "too_close_to_tell": 1}, "mean_difference": 0.0433, "mean_absolute_difference_as_percent_of_the_mean_size": 11.3, "mean_absolute_difference_in_changes_between_members_as_percent_of_their_mean_size": 31.8}, "RPBE against r²SCAN+rVV10": {"on_each_member's_sign": {"agree": 0, "disagree": 3}, "on_each_pair's_order": {"agree": 1, "disagree": 0, "too_close_to_tell": 2}, "mean_difference": 0.497, "mean_absolute_difference_as_percent_of_the_mean_size": 129.6, "mean_absolute_difference_in_changes_between_members_as_percent_of_their_mean_size": 100.0}, "ωB97M-V on a cluster against r²SCAN+rVV10": {"on_each_member's_sign": {"agree": 2, "disagree": 0}, "on_each_pair's_order": {"agree": 0, "disagree": 0, "too_close_to_tell": 1}, "mean_difference": -0.08, "mean_absolute_difference_as_percent_of_the_mean_size": 25.4, "mean_absolute_difference_in_changes_between_members_as_percent_of_their_mean_size": 133.3}}}, {"quantity": "the reaction energy, in eV", "methods_and_checks": [{"for": ["3C-SiC, at the two atoms of one dimer (bare Si and bare Si)"], "about": "Plane-wave PAW DFT on slabs in the DFT code, with no zero-point terms. A learned potential proposed the structures, r²SCAN+rVV10 converged them, and any other method is a single point on those. This sort of step missed our check against measurements. Against 3 measured activation energies of hydrides' and HCl's sticking on Si(001) and Ge(001), with zero-point terms added and the lowest of our mechanisms for each, r²SCAN+rVV10 was off by 0.33 eV on average (98% of their mean size), and too low in each. On the same structures the error was 0.26 eV (77%) in HSE06-D3(BJ), 0.21 eV (62%) in rev-vdW-DF2, 0.19 eV (57%) in RPBE. An apparent activation energy of sticking is only a rough measure of the saddle's energy from the gas. RPBE has no dispersion term, so can put a state that dispersion binds, as it does a large adsorbed molecule, far too high. The methods' agreement is therefore also counted without it."}, {"for": ["Ge, at the two atoms of one dimer (bare Ge and bare Ge)", "Si, at the two atoms of one dimer (bare Si and bare Si)"], "about": "Plane-wave PAW DFT on slabs in the DFT code, with no zero-point terms. A learned potential proposed the structures, r²SCAN+rVV10 converged them, and any other method is a single point on those. This sort of step missed our check against measurements. Against 3 measured activation energies of hydrides' and HCl's sticking on Si(001) and Ge(001), with zero-point terms added and the lowest of our mechanisms for each, r²SCAN+rVV10 was off by 0.33 eV on average (98% of their mean size), and too low in each. On the same structures the error was 0.26 eV (77%) in HSE06-D3(BJ), 0.21 eV (62%) in rev-vdW-DF2, 0.19 eV (57%) in RPBE. An apparent activation energy of sticking is only a rough measure of the saddle's energy from the gas. RPBE has no dispersion term, so can put a state that dispersion binds, as it does a large adsorbed molecule, far too high. The methods' agreement is therefore also counted without it. A value “on a cluster” is a hybrid's on the slab, corrected to the named method on a cluster that is cut from it, and so isn't independent of that hybrid's."}], "members": [{"member": "3C-SiC, at the two atoms of one dimer (bare Si and bare Si)", "r²SCAN+rVV10": -3.08, "HSE06-D3(BJ)": -3.34, "rev-vdW-DF2": -2.78, "RPBE": -2.26}, {"member": "Ge, at the two atoms of one dimer (bare Ge and bare Ge)", "r²SCAN+rVV10": -1.7, "HSE06-D3(BJ)": -1.79, "rev-vdW-DF2": -1.3, "RPBE": -0.98, "ωB97M-V on a cluster": -1.77}, {"member": "Si, at the two atoms of one dimer (bare Si and bare Si)", "r²SCAN+rVV10": -2.36, "CCSD(T) on a cluster": -2.33, "HSE06-D3(BJ)": -2.45, "rev-vdW-DF2": -2.15, "RPBE": -1.8, "ωB97M-V on a cluster": -2.38}], "agreement": {"margin": 0.03, "all methods but RPBE and ωB97M-V on a cluster and CCSD(T) on a cluster": {"on_each_member's_sign": {"agree": 3, "disagree": 0}, "on_each_pair's_order": {"agree": 3, "disagree": 0}}, "all methods": {"on_each_member's_sign": {"agree": 3, "disagree": 0}, "on_each_pair's_order": {"agree": 3, "disagree": 0}}, "HSE06-D3(BJ) against r²SCAN+rVV10": {"on_each_member's_sign": {"agree": 3, "disagree": 0}, "on_each_pair's_order": {"agree": 3, "disagree": 0}, "mean_difference": -0.147, "mean_absolute_difference_as_percent_of_the_mean_size": 6.2, "mean_absolute_difference_in_changes_between_members_as_percent_of_their_mean_size": 12.3}, "rev-vdW-DF2 against r²SCAN+rVV10": {"on_each_member's_sign": {"agree": 3, "disagree": 0}, "on_each_pair's_order": {"agree": 3, "disagree": 0}, "mean_difference": 0.303, "mean_absolute_difference_as_percent_of_the_mean_size": 12.7, "mean_absolute_difference_in_changes_between_members_as_percent_of_their_mean_size": 13.8}, "RPBE against r²SCAN+rVV10": {"on_each_member's_sign": {"agree": 3, "disagree": 0}, "on_each_pair's_order": {"agree": 3, "disagree": 0}, "mean_difference": 0.7, "mean_absolute_difference_as_percent_of_the_mean_size": 29.4, "mean_absolute_difference_in_changes_between_members_as_percent_of_their_mean_size": 18.8}, "ωB97M-V on a cluster against r²SCAN+rVV10": {"on_each_member's_sign": {"agree": 2, "disagree": 0}, "on_each_pair's_order": {"agree": 1, "disagree": 0}, "mean_difference": -0.045, "mean_absolute_difference_as_percent_of_the_mean_size": 2.2, "mean_absolute_difference_in_changes_between_members_as_percent_of_their_mean_size": 7.6}}}]}